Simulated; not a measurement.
{"formula": "Na5Li3Ti5O14", "space_group": "P1", "property": "electric field gradients and quadrupole couplings", "method": {"name": "r²SCAN", "program": "dft", "known_error": "In our tests on 74 crystals, 83 quadrupole couplings of various elements lay typically 10% from the measured ones, and within 25% four times in five, though small ones can be far off."}, "notes": ["The gradients are for atoms at rest. Vzz is the tensor's principal value of largest size. A coupling is the size of eQVzz/h, for the isotope's tabulated quadrupole moment Q (Stone, IAEA, INDC(NDS)-0833, 2021). A site's number counts its element's sites in the structure's order.", "The remaining notes are on the crystal's structure and ground state.", "In a wide-gap oxide of Ti, V, Nb, Ta, Mo or W, the gap in r²SCAN is typically 0 to 15% below the measured edge of absorption, by our tests."], "caution": "Some of these results are doubtful; see the notes after them.", "structure": {"cell": {"a": 5.177, "b": 6.967, "c": 8.153, "alpha": 90.22, "beta": 101.2, "gamma": 97.33}, "sites": [["Na", "1a", 0, 0, 0], ["Na", "1a", 0.1336, 0.3091, 0.3158], ["Na", "1a", 0.3977, 0.8459, 0.849], ["Na", "1a", 0.5607, 0.1368, 0.144], ["Na", "1a", 0.8429, 0.7109, 0.7136], ["Li", "1a", 0.0542, 0.1527, 0.6438], ["Li", "1a", 0.3434, 0.7119, 0.2153], ["Li", "1a", 0.6619, 0.4691, 0.4171], ["Ti", "1a", 0.1866, 0.4259, 0.9309], ["Ti", "1a", 0.498, 0.9894, 0.4971], ["Ti", "1a", 0.6134, 0.282, 0.7692], ["Ti", "1a", 0.7632, 0.5798, 0.0864], ["Ti", "1a", 0.9371, 0.8595, 0.3701], ["O", "1a", 0.0847, 0.6738, 0.9819], ["O", "1a", 0.1682, 0.8833, 0.5768], ["O", "1a", 0.2385, 0.9821, 0.2843], ["O", "1a", 0.32, 0.1796, 0.8792], ["O", "1a", 0.4319, 0.2691, 0.5539], ["O", "1a", 0.4558, 0.4499, 0.1598], ["O", "1a", 0.5269, 0.5366, 0.8549], ["O", "1a", 0.6121, 0.7512, 0.4552], ["O", "1a", 0.6929, 0.8286, 0.1226], ["O", "1a", 0.7036, 0.0262, 0.7308], ["O", "1a", 0.796, 0.1014, 0.4036], ["O", "1a", 0.8921, 0.3121, 0.0257], ["O", "1a", 0.9479, 0.4033, 0.7208], ["O", "1a", 0.9719, 0.5952, 0.3061]], "relaxed_in": "r²SCAN", "starting_structure": "a calculated one from the Materials Project"}, "values": {"sites": {"Na1": {"Vzz_1e21_V_per_m2": -1.46, "asymmetry": 0.37, "Vzz_axis": "at 29° to its shortest bond (to O)", "isotope": "23Na", "quadrupole_coupling_size_MHz": 3.67, "highest_NQR_line_MHz": 1.88}, "Na2": {"Vzz_1e21_V_per_m2": -0.97, "asymmetry": 0.17, "Vzz_axis": "at 31° to its shortest bond (to O)", "isotope": "23Na", "quadrupole_coupling_size_MHz": 2.43, "highest_NQR_line_MHz": 1.22}, "Na3": {"Vzz_1e21_V_per_m2": -1.46, "asymmetry": 0.14, "Vzz_axis": "at 31° to its shortest bond (to O)", "isotope": "23Na", "quadrupole_coupling_size_MHz": 3.68, "highest_NQR_line_MHz": 1.85}, "Na4": {"Vzz_1e21_V_per_m2": -1.36, "asymmetry": 0.16, "Vzz_axis": "at 34° to its shortest bond (to O)", "isotope": "23Na", "quadrupole_coupling_size_MHz": 3.43, "highest_NQR_line_MHz": 1.72}, "Na5": {"Vzz_1e21_V_per_m2": -1.49, "asymmetry": 0.17, "Vzz_axis": "at 31° to its shortest bond (to O)", "isotope": "23Na", "quadrupole_coupling_size_MHz": 3.75, "highest_NQR_line_MHz": 1.88}, "Li1": {"Vzz_1e21_V_per_m2": 0.084, "asymmetry": 0.76, "isotope": "7Li", "quadrupole_coupling_size_MHz": 0.081, "highest_NQR_line_MHz": 0.044}, "Li2": {"Vzz_1e21_V_per_m2": 0.068, "asymmetry": 0.38, "isotope": "7Li", "quadrupole_coupling_size_MHz": 0.066, "highest_NQR_line_MHz": 0.034}, "Li3": {"Vzz_1e21_V_per_m2": -0.13, "asymmetry": 0.52, "isotope": "7Li", "quadrupole_coupling_size_MHz": 0.126, "highest_NQR_line_MHz": 0.066}, "Ti1": {"Vzz_1e21_V_per_m2": 2.83, "asymmetry": 0.8, "isotope": "49Ti", "quadrupole_coupling_size_MHz": 16.9, "highest_NQR_line_MHz": 3.38}, "Ti2": {"Vzz_1e21_V_per_m2": -1.53, "asymmetry": 0.46, "isotope": "49Ti", "quadrupole_coupling_size_MHz": 9.13, "highest_NQR_line_MHz": 1.91}, "Ti3": {"Vzz_1e21_V_per_m2": 3.68, "asymmetry": 0.69, "isotope": "49Ti", "quadrupole_coupling_size_MHz": 22.0, "highest_NQR_line_MHz": 4.47}, "Ti4": {"Vzz_1e21_V_per_m2": -1.6, "asymmetry": 0.95, "isotope": "49Ti", "quadrupole_coupling_size_MHz": 9.54, "highest_NQR_line_MHz": 1.84}, "Ti5": {"Vzz_1e21_V_per_m2": 2.45, "asymmetry": 0.41, "isotope": "49Ti", "quadrupole_coupling_size_MHz": 14.6, "highest_NQR_line_MHz": 3.08}, "O1": {"Vzz_1e21_V_per_m2": 1.52, "asymmetry": 0.86, "isotope": "17O", "quadrupole_coupling_size_MHz": 0.94, "highest_NQR_line_MHz": 0.255}, "O2": {"Vzz_1e21_V_per_m2": 0.93, "asymmetry": 0.38, "isotope": "17O", "quadrupole_coupling_size_MHz": 0.577, "highest_NQR_line_MHz": 0.169}, "O3": {"Vzz_1e21_V_per_m2": 0.9, "asymmetry": 0.49, "isotope": "17O", "quadrupole_coupling_size_MHz": 0.554, "highest_NQR_line_MHz": 0.159}, "O4": {"Vzz_1e21_V_per_m2": -1.35, "asymmetry": 0.55, "isotope": "17O", "quadrupole_coupling_size_MHz": 0.835, "highest_NQR_line_MHz": 0.238}, "O5": {"Vzz_1e21_V_per_m2": 1.38, "asymmetry": 0.45, "isotope": "17O", "quadrupole_coupling_size_MHz": 0.856, "highest_NQR_line_MHz": 0.247}, "O6": {"Vzz_1e21_V_per_m2": -1.55, "asymmetry": 0.41, "isotope": "17O", "quadrupole_coupling_size_MHz": 0.96, "highest_NQR_line_MHz": 0.279}, "O7": {"Vzz_1e21_V_per_m2": -0.61, "asymmetry": 0.91, "isotope": "17O", "quadrupole_coupling_size_MHz": 0.377, "highest_NQR_line_MHz": 0.101}, "O8": {"Vzz_1e21_V_per_m2": 0.51, "asymmetry": 0.47, "isotope": "17O", "quadrupole_coupling_size_MHz": 0.318, "highest_NQR_line_MHz": 0.092}, "O9": {"Vzz_1e21_V_per_m2": 1.76, "asymmetry": 0.46, "isotope": "17O", "quadrupole_coupling_size_MHz": 1.09, "highest_NQR_line_MHz": 0.314}, "O10": {"Vzz_1e21_V_per_m2": -1.71, "asymmetry": 0.65, "isotope": "17O", "quadrupole_coupling_size_MHz": 1.06, "highest_NQR_line_MHz": 0.297}, "O11": {"Vzz_1e21_V_per_m2": 0.97, "asymmetry": 1.0, "isotope": "17O", "quadrupole_coupling_size_MHz": 0.599, "highest_NQR_line_MHz": 0.159}, "O12": {"Vzz_1e21_V_per_m2": -1.31, "asymmetry": 0.25, "isotope": "17O", "quadrupole_coupling_size_MHz": 0.814, "highest_NQR_line_MHz": 0.241}, "O13": {"Vzz_1e21_V_per_m2": -1.31, "asymmetry": 0.41, "isotope": "17O", "quadrupole_coupling_size_MHz": 0.811, "highest_NQR_line_MHz": 0.236}, "O14": {"Vzz_1e21_V_per_m2": -0.93, "asymmetry": 0.67, "isotope": "17O", "quadrupole_coupling_size_MHz": 0.576, "highest_NQR_line_MHz": 0.161}}}, "ground_state": {"method": "r²SCAN", "program": "dft", "energy_above_hull_meV_per_atom": 17, "magnetic_order": "none"}, "notes_on_the_results": {"notes": ["Where the asymmetry is near 1, Vzz's sign and axis say little.", "The remaining notes are on the crystal's structure and ground state.", "Learned potentials relaxed some other structures of this formula and put them higher, and DFT didn't calculate them, so one may still be lower."]}, "run_times": {"this_property": ["r²SCAN single point with electric field gradients (27 atoms, 144 k-points): 41 s on 16 vCPUs (Intel Xeon)."]}}